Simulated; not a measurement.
{"formula": "CrVO3", "space_group": "P1", "property": "effective masses", "method": {"name": "r²SCAN+U without spin–orbit coupling or phonons, as the bare bands' conductivity masses, averaged over each edge's carriers at 300 K", "program": "The DFT code and BoltzTraP2 26.3.1"}, "notes": ["A carrier's mass is the harmonic mean over directions.", "The distance to the next band is the least at one k-point, among the states within 0.1 eV of the edge.", "The moments are held in their order, which a real crystal may have lost at 300 K. Another order, even of nearly the same energy, can halve or double a heavy mass.", "Values are capped at 50 mₑ. A heavier mass is only rough, and the interpolation's noise can make it far too light.", "These masses can depend strongly on the U, and with the same U two codes differed by a quarter in one of our tests. Real carriers in such a crystal may hop as small polarons, which are left out.", "The remaining notes are on the crystal's structure and ground state.", "In our tests on oxides, the gap in r²SCAN with a U missed measured ones by 0.5 eV on average, and was about as often too wide as too narrow.", "r²SCAN+U can choose the wrong magnetic order, or give one to a crystal that really has none."], "caution": "Some of these results are doubtful; see the notes after them.", "values": {"electron_mass_mₑ": 11, "electron_masses_by_direction_mₑ": {"at 2° from a": 4.8, "at 17° from the normal to the ac plane": 18, "normal to the ab plane": "over 50"}, "electron_density_of_states_mass_mₑ": 8.8, "effective_density_of_conduction_states_at_300_K_per_cm3": 6.6e+20, "distance_to_the_next_conduction_band_of_its_spin_eV": 0.14, "hole_mass_mₑ": 15, "hole_masses_by_direction_mₑ": {"at 3° from a": 5.8, "at 9° from c": 45, "at 8° from the normal to the ac plane": "over 50"}, "hole_density_of_states_mass_mₑ": 11, "effective_density_of_valence_states_at_300_K_per_cm3": 8.9e+20, "distance_to_the_next_valence_band_of_its_spin_eV": 0.05}, "structure": {"cell": {"a": 4.986, "b": 5.442, "c": 8.65, "alpha": 105.16, "beta": 90.11, "gamma": 117.6}, "sites": [["Cr", "1a", 0, 0, 0], ["Cr", "1a", 0.0406, 0.0845, 0.3441], ["Cr", "1a", 0.5403, 0.0845, 0.8477], ["Cr", "1a", 0.7475, 0.4951, 0.2466], ["V", "1a", 0.2445, 0.4906, 0.7494], ["V", "1a", 0.2978, 0.5914, 0.0976], ["V", "1a", 0.4963, 0.9924, 0.4993], ["V", "1a", 0.7939, 0.5908, 0.5982], ["O", "1a", 0.0502, 0.793, 0.4468], ["O", "1a", 0.0454, 0.7942, 0.1452], ["O", "1a", 0.0899, 0.7945, 0.7985], ["O", "1a", 0.4517, 0.287, 0.0466], ["O", "1a", 0.4885, 0.2924, 0.7045], ["O", "1a", 0.4937, 0.2909, 0.3939], ["O", "1a", 0.5525, 0.7961, 0.6454], ["O", "1a", 0.5499, 0.7959, 0.9518], ["O", "1a", 0.5915, 0.7857, 0.2958], ["O", "1a", 0.949, 0.2911, 0.5455], ["O", "1a", 0.9893, 0.2897, 0.8954], ["O", "1a", 0.9919, 0.2904, 0.2]], "relaxed_in": "r²SCAN+U (U = 1 eV on Cr and 1 eV on V)", "starting_structure": "a calculated one from the Materials Project"}, "ground_state": {"method": "r²SCAN+U", "program": "dft", "energy_above_hull_meV_per_atom": 7, "magnetic_order": "antiferromagnetic"}, "notes_on_the_results": {"notes": ["Electrons: 4.77 mₑ at 2° from a, 18.0 at 17° from the normal to the ac plane and 1100 normal to the ab plane, with a harmonic mean of 11.3. Their density-of-states mass, with all bands and valleys, is 8.84 mₑ. At the edge's own wavevector, the next band of its spin lies 0.26 eV higher. Among the states within 0.1 eV of the edge, that vertical distance falls to about 0.14 eV.", "Holes: 5.77 mₑ at 3° from a, 45.0 at 9° from c and 93 at 8° from the normal to the ac plane, with a harmonic mean of 14.5. Their density-of-states mass, with all bands and valleys, is 10.8 mₑ. At the edge's own wavevector, the next band of its spin lies 0.12 eV lower. Among the states within 0.1 eV of the edge, that vertical distance falls to about 0.05 eV.", "The gap of these bands, 1.08 eV, is well under HSE06's, 2.52, but HSE06 can overstate the gaps of such compounds, so either may be the nearer.", "The magnetic cell is twice as large as the crystal's primitive cell. That folds the bands, so the next band can be the same one, brought from another wavevector."], "on_the_method": {"known_error": "We have no test on magnets or on bands as narrow as its electrons' and holes', whose masses depend strongly on the functional and the U, and whose real carriers often hop as small polarons."}}, "run_times": {"this_property": ["r²SCAN+U single point with band energies, 5 runs (40 atoms, 128 k-points, spin-polarised): from 2.1 min (bands at 71 k-points) to 13 min (bands at 320 k-points) on 16 vCPUs, summing to 34 min.", "BoltzTraP2, band interpolation and Boltzmann transport (40 atoms, 20 bands, 292 irreducible k-points): 5 s on 4 vCPUs (Intel Xeon).", "Together these used 9.0 vCPU-hours."]}}